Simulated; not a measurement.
{"formula": "SrRuO3", "space_group": "Pnma", "property": "core-level shift in X-ray photoemission", "of": {"line": "O 1s", "reference": "IrO₂, in space group 136"}, "method": {"name": "r²SCAN without spin–orbit coupling, with a core electron lifted to the Fermi level on one atom in a supercell of 40 atoms, and the valence electrons relaxed (ΔSCF). Our own script subtracts the reference crystal's result", "program": "VASP 6.6.1", "known_error": "Our only tests on magnets were ten lines of Fe, Co, Ni, NiO, Co₃Sn₂S₂, CuBi₂O₄ and VN (to which r²SCAN gives moments), of which divalent Cu's lay 1.5 eV below the measured one, and the others from 0.7 below to 0.4 above, while in ionic oxides without moments most lines were about 1 eV too high."}, "notes": ["The spins were started in the crystal's ferromagnetic order. The reference, IrO₂, is calculated with no moments allowed, so any shift includes what the moments themselves do.", "The sites of O are numbered as the structure lists them, and a value without a site is the mean over its atoms.", "A positive shift is a higher binding energy than the reference's. The initial-state part is from the level's depth in the ground state, and the screening part is positive where the hole is screened less well than in the reference. Satellites, vibrations and surfaces are left out.", "The level's depth is from the crystal's own cell, and the screening part from two runs of the supercell with the same settings, with the hole and without. There the hole's atom is a species of its own, and the others may have softer PAW files.", "The reference was calculated at its measured structure.", "The remaining notes are on the crystal's structure and ground state.", "Without a U, r²SCAN can turn an insulating oxide or halide with moments into a metal.", "r²SCAN can give a metal moments that are too large, or that the real one lacks, and can choose the wrong order."], "caution": "Some of these results are doubtful; see the notes after them.", "structure": {"cell": {"a": 5.544, "b": 7.846, "c": 5.579}, "sites": [["Sr", "4c", 0.0231, 0.25, 0.4966], ["Ru", "4a", 0, 0, 0], ["O", "4c", 0.4957, 0.25, 0.5564], ["O", "8d", 0.2208, 0.5294, 0.721]], "relaxed_in": "r²SCAN", "starting_structure": "a calculated one from the Materials Project"}, "values": {"binding_energy_from_the_fermi_level_eV": 529.24, "binding_energy_shift_eV": -0.76, "initial_state_part_eV": -1.01, "screening_part_eV": 0.25, "binding_energy_from_the_fermi_level_by_site_eV": {"O1": 529.2, "O2": 529.26}, "binding_energy_shift_by_site_eV": {"O1": -0.8, "O2": -0.74}, "initial_state_part_by_site_eV": {"O1": -0.99, "O2": -1.02}, "screening_part_by_site_eV": {"O1": 0.19, "O2": 0.28}, "counted_from": "the Fermi level", "reference_counted_from": "the Fermi level"}, "ground_state": {"method": "r²SCAN", "program": "our DFT code", "energy_above_hull_meV_per_atom": 0, "magnetic_order": "ferromagnetic"}, "notes_on_the_results": {"notes": ["A magnetic oxide or halide that has no gap here may be a false metal, whose orbitals can rearrange throughout the supercell once the hole lowers the symmetry, and so make the hole too cheap. A cell of 20 atoms gives the same cost within 0.1 eV, which shows no sign of such a rearrangement. It doesn't tell whether the real crystal has a gap.", "The remaining notes are on the crystal's structure and ground state.", "The ground state leaves out spin–orbit coupling, which is strong on Ru, and can change or remove the moments, and with them the order and any gap."]}, "run_times": {"this_property": ["VASP, r²SCAN ground state with its core levels, 2 runs: 61 s (6 atoms, 1,408 k-points) and 12 min (20 atoms, 392 k-points, spin-polarised) on 16 vCPUs.", "VASP, r²SCAN ΔSCF core-level binding energy from a ground state and a core-hole run, 5 runs: from 6.2 min (20 atoms, 96 k-points, spin-polarised) to 48 min (40 atoms, 4×4×4 k-mesh, spin-polarised) on 16 vCPUs, summing to 1.9 h.", "Together these used 33 vCPU-hours.", "Its runs, timed or not, include those on its reference."]}}